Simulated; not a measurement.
{"formula": "KClO3", "space_group": "Pnma", "property": "effective masses", "method": {"name": "r²SCAN without spin–orbit coupling or phonons, as the bare bands' conductivity masses, averaged over each edge's carriers at 300 K", "program": "The DFT code and BoltzTraP2 26.3.1"}, "notes": ["A carrier's mass is the harmonic mean over directions.", "The distance to the next band is the least at one k-point, among the states within 0.1 eV of the edge.", "Coordinates of k are in the reciprocal axes of the conventional cell.", "The remaining notes are on the crystal's structure and ground state.", "The gap in r²SCAN is typically 20 to 30% too narrow, by our tests."], "caution": "Some of these results are doubtful; see the notes after them.", "structure": {"cell": {"a": 13.143, "b": 5.571, "c": 4.654}, "sites": [["K", "4c", 0.1447, 0.25, 0.0177], ["Cl", "4c", 0.4129, 0.25, 0.9738], ["O", "4c", 0.4409, 0.25, 0.6631], ["O", "8d", 0.1527, 0.5351, 0.5212]], "relaxed_in": "r²SCAN", "starting_structure": "a calculated one from the Materials Project"}, "values": {"electron_mass_mₑ": 3.3, "electron_masses_by_direction_mₑ": {"along c": 2.1, "along b": 2.9, "along a": 12}, "electron_density_of_states_mass_mₑ": 8.2, "effective_density_of_conduction_states_at_300_K_per_cm3": 5.9e+20, "conduction_bottom_at": "near k = (0.01, 0.31, 0.46)", "distance_to_the_next_conduction_band_eV": 0.0, "hole_mass_mₑ": 11, "hole_masses_by_direction_mₑ": {"along b": 7.8, "along c": 9.3, "along a": 35}, "hole_density_of_states_mass_mₑ": 20, "effective_density_of_valence_states_at_300_K_per_cm3": 2.3e+21, "valence_top_at": "near k = (0, 0.45, 0.48)", "distance_to_the_next_valence_band_eV": 0.0}, "ground_state": {"method": "r²SCAN", "program": "dft", "energy_above_hull_meV_per_atom": 105, "magnetic_order": "none"}, "notes_on_the_results": {"notes": ["Two bands meet at the valence top, to within 5 meV."], "on_the_method": {"known_error": "We have no test on bands as narrow as its electrons' and holes', whose masses depend strongly on the functional, and whose real carriers often hop as small polarons."}}, "run_times": {"this_property": ["r²SCAN single point with band energies, 5 runs (20 atoms, 24 k-points): from 8 s (bands at 42 k-points) to 34 s (bands at 320 k-points) on 16 vCPUs (AMD EPYC), summing to 1.7 min.", "r²SCAN single point with band energies (20 atoms, 24 k-points, bands at 2 k-points): 9 s on 4 vCPUs (AMD EPYC).", "BoltzTraP2, band interpolation and Boltzmann transport (20 atoms, 14 bands, 497 irreducible k-points): 9 s on 4 vCPUs (AMD EPYC).", "Together these used 29 vCPU-minutes."]}}